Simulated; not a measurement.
{"formula": "SrLaSe2", "space_group": "P4/mmm", "property": "plasma frequency and Fermi velocity", "method": {"name": "r²SCAN+rVV10", "program": "The DFT code and BoltzTraP2 26.3.1", "known_error": "In our tests on 28 metals, its plasma frequencies missed the measured ones by 13% in the median and were mostly too high, most of all in the magnets Fe and FeSn, at 1.7 and 2.6 times the measured."}, "notes": ["BoltzTraP2 interpolated the bands from 432 irreducible k-points. The sums over the Fermi surface are at 300 K, without spin–orbit coupling. The plasma frequency is Drude's, unscreened. All electrons are taken to have one mean free path λ, which isn't calculated. Correlations that make electrons heavier are left out."], "structure": {"cell": {"a": 4.336, "c": 6.149}, "sites": [["Sr", "1a", 0, 0, 0], ["La", "1d", 0.5, 0.5, 0.5], ["Se", "1b", 0, 0, 0.5], ["Se", "1c", 0.5, 0.5, 0]], "relaxed_in": "r²SCAN+rVV10", "starting_structure": "a calculated one from the Alexandria database"}, "values": {"plasma_frequency_eV": 4.06, "rms_fermi_velocity_1e5_m_per_s": 7.22, "resistivity_times_mean_free_path_1e-16_ohm_m2": 21.8, "lowest_plasma_frequency_eV": 3.92, "highest_plasma_frequency_eV": 4.14, "resistivity_times_mean_free_path_along_best_axis_1e-16_ohm_m2": 20.9, "resistivity_times_mean_free_path_along_worst_axis_1e-16_ohm_m2": 23.9}, "ground_state": {"method": "r²SCAN+rVV10", "program": "dft", "energy_above_hull_meV_per_atom": 38, "magnetic_order": "none"}, "notes_on_the_results": {"notes": ["The plasma frequency is 4.14 eV in the ab plane and 3.92 along c, with a root mean square of 4.06. On their own k-mesh, these sums have 0.35 states per eV and atom at the Fermi level.", "The resistivity times λ is 20.9 × 10⁻¹⁶ Ω m² in the ab plane and 23.9 along c, with a harmonic mean of 21.8."]}, "run_times": {"this_property": ["r²SCAN+rVV10 single point with band energies, 2 runs (4 atoms, 392 k-points): 10 s (bands at 168 k-points) and 11 s (bands at 75 k-points) on 4 vCPUs (AMD EPYC).", "r²SCAN+rVV10 single point with band energies, 3 runs (4 atoms, 392 k-points): from 6 s to 8 s (both of those: bands at 320 k-points) on 16 vCPUs (AMD EPYC), summing to 21 s.", "BoltzTraP2, band interpolation and Boltzmann transport, 3 runs (4 atoms, 2 bands): from 4 s (75 irreducible k-points) to 6 s (432 irreducible k-points) on 4 vCPUs (AMD EPYC), summing to 14 s.", "Together these used 7.9 vCPU-minutes."]}}